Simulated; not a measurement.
{"title": "Diffusion of C through CoTi, as an interstitial", "series": ["C in intermetallic compounds, between the sites", "Light impurities in CoTi, between the sites"], "method": "Plane-wave PAW DFT in VASP 6.6.1, in a neutral periodic cell of the ideal crystal, of fixed size, with no spin–orbit coupling. The supercells have no spin, though PBEsol tested the guest's main structures for a moment. The learned potentials PET-OMat-S 1.0 and PET-MAD-S 1.6 proposed structures and shaped the optimiser's steps, and give none of the values. r²SCAN relaxed them with quicker settings: a coarse 2×2×2 k-mesh, a smearing of 0.2 eV, a cutoff of 400 eV, and softer PAW datasets, some with fewer semicore shells. Those also gave the guest's force constants, by central differences with the host held still. Its final energies are single points at 500 eV, with the recommended or harder datasets, on a 5×5×5 mesh in the coarse mesh's density (Harris's energy), extrapolated from a smearing of 0.1 eV to none. For those each structure was given any symmetry that it had within 0.1 Å, and stretched to those datasets' lattice, which was relaxed at 800 eV. r²SCAN+rVV10, PBEsol and RPBE gave single points at those structures on the coarse mesh, stretched to each one's own lattice (for r²SCAN+rVV10 only to first order, by the pressure), and take r²SCAN's correction for the mesh and its force constants. Each relaxed its own gases and elements.", "search": "Between them the potentials found 22 forms and tried 109 paths. r²SCAN's runs on those that could matter numbered 47 for single points, 3 for relaxations and 3 for searches for saddles. Each new saddle that converged was followed down to its ends. Twenty random cases were searched again, harder and from another seed but with the same potentials. They gave no path that was over 0.02 eV (1%) lower. The guest may push out a host atom that stays near, but the crystal has no other defect. In a real film, grain boundaries are often much faster than the lattice.", "definitions": "A migration barrier is the highest saddle of the lowest path found on which the guest can travel without end in those directions, over its lowest form. Directions are on the conventional cell's three axes. The diffusivity is a lone interstitial's, from harmonic transition-state theory for each hop found, summed over the crystal's network of them. It counts only the guest's own vibrations, and leaves out the host's, tunnelling, recrossing, expansion, melting and changes of phase. The theory fails where a barrier is under a few kT, and an error of 0.1 eV is 0.75 decades at 400 °C. The activation energy and D₀ are those of the tangent to ln D against 1/kT. The permeability is the interstitials' steady flux times a film's thickness, with 1 bar of each named gas on one side and no guest on the other. It assumes a dilute solution, surfaces in equilibrium with the gases, and that no compound of the guest forms, so under a reactive gas it's only a coefficient, to be scaled down to the guest's real activity. A relaxation volume is the defect's swelling of the crystal at a fixed shape: the rise in the cell's pressure times its volume, over the bulk modulus for an even scaling of the perfect crystal. A free crystal's can differ much where the crystal is anisotropic or its atoms shift under pressure, and a small one even in sign. The strain energy is roughly what the even swelling would release, and hasn't been taken off.", "known_errors": "The main method was set against measurements of B, C, N or O in compounds: 1 of its activation energies was off by 8% (0.17 eV too high). That had too few cases for a verdict. Any other quantity here is unchecked. In tests, a still finer mesh moved barriers by up to 0.04 eV (3%) in eight cases, harder datasets at 600 eV by up to 0.01 eV (1%) in six, and a self-consistent density by as much in five. The fine mesh's own correction can be 0.2 eV (about 10%), so the path that the coarse one chose may not be quite the lowest. The cell's size wasn't tested. Relaxation volumes come from the coarse mesh, and were up to 12% off for five interstitials, and probably about 20% for copper's vacancy, though one doubtful test gave 50%. A hop that seemed to lie well under the highest had only one single point, which can miss its top.", "doubts": ["Some of these results are doubtful; see the notes after them."], "host": {"name": "CoTi", "structure": "CsCl type", "space_group": "Pm-3m (221)", "r²SCAN lattice constants, Å": [2.954, 2.954, 2.954], "r²SCAN bulk modulus, under a uniform stretch with no relaxation, GPa": 197, "supercell": "108 sites, about 13 Å or more from their images", "formation energy, eV per atom": {"r²SCAN": -0.28, "PBEsol": -0.41, "RPBE": -0.35}, "r²SCAN mean Bader charges, e": {"Co": -1.3, "Ti": 1.3}}, "values": {"migration barrier in all three dimensions, eV": {"static": {"r²SCAN": 1.22, "PBEsol": 1.72, "RPBE": 1.81}, "with zero-point energies": {"r²SCAN": 1.18, "PBEsol": 1.67, "RPBE": 1.76}}, "agreement": "r²SCAN, r²SCAN+rVV10, PBEsol and RPBE put the lowest static barrier from 1.22 to 1.81 eV, a spread of 48% of r²SCAN's value. Only r²SCAN is at its own minimum and saddle, which may explain part of that.", "log₁₀ of the permeability, in atoms m⁻¹ s⁻¹": {"under CH₄ and H₂": {"100 °C": {"r²SCAN": 16.0, "PBEsol": 4.4, "RPBE": 1.6}, "400 °C": {"r²SCAN": 21.7, "PBEsol": 15.3, "RPBE": 13.7}, "800 °C": {"r²SCAN": 24.6, "PBEsol": 20.6, "RPBE": 19.6}}}}, "the lowest form, in r²SCAN": {"form": "The guest lies 1.48 Å from the nearest site, which is one of Co.", "guest's nearest atoms' distances, Å": {"Co": [1.9, 1.9], "Ti": [2.05, 2.05, 2.05, 2.05]}, "guest's Bader charge, e": -1.64, "guest's Bader volume, Å³": 10.1, "quanta of the guest's vibrations, meV": [77, 77, 86], "relaxation volume, Å³": 10.3, "strain energy of the fixed cell, eV": 0.05, "atoms around the guest (x y z from it, Å)": "Co 0.00 0.00 1.90; Co 0.00 0.00 -1.90; Ti -1.45 -1.45 0.00; Ti 1.45 1.45 0.00; Ti -1.45 1.45 0.00; Ti 1.45 -1.45 0.00; Co -3.06 0.00 -1.49; Co 0.00 -3.06 -1.49; Co -3.06 0.00 1.49; Co 0.00 -3.06 1.49; Co 3.06 0.00 -1.49; Co 0.00 3.06 -1.49; Co 3.06 0.00 1.49; Co 0.00 3.06 1.49"}, "the highest saddle for travel in all three dimensions, in r²SCAN": {"on a hop in which": "the guest moves 1.95 Å", "form": "The guest lies 1.02 Å from the nearest site, which is one of Co. Site with no atom of its own within 0.7 Å: Co (1.0 Å from the guest). An atom of Co (1.9 Å from the guest) lies off the sites, or shares one.", "guest's nearest atoms' distances, Å": {"Co": [1.87, 2.2, 2.42], "Ti": [2.05, 2.1, 2.21, 2.41]}, "guest's Bader charge, e": -1.56, "guest's Bader volume, Å³": 10.7, "quanta of the guest's vibrations across the path, meV": [62, 83], "relaxation volume, Å³": 12.8, "strain energy of the fixed cell, eV": 0.07, "atoms around the guest (x y z from it, Å)": "Co -0.38 1.13 -1.44; Ti 1.50 -1.15 0.80; Ti -1.73 -0.91 0.78; Co -0.10 0.45 2.16; Ti 1.35 1.70 0.38; Ti 1.30 -0.63 -1.93; Co -0.38 -2.31 -0.61; Ti -1.54 1.93 0.53; Ti -1.62 -0.69 -2.21; Co -0.33 -2.41 2.23; Co 3.21 0.52 -0.90; Co -3.13 0.95 -1.16"}, "path": {"about": "These hops can be repeated without end, with any steps between forms that differ by under 0.35 Å, which are taken to have no barrier and aren't listed. Energies here are r²SCAN's with the quicker settings, which can be 0.1 eV or more off, over form A, which is the lowest. A form with no energy wasn't fully relaxed in DFT, and its shape may be a learned potential's. A is in none of these hops, so the barrier includes their forms' height over it, and reaching them from A may cost more.", "forms": {"A": {"energy, eV": 0.0, "form": "The guest lies 1.48 Å from the nearest site, which is one of Co.", "guest's nearest atoms' distances, Å": {"Co": [1.9, 1.9], "Ti": [2.05, 2.05, 2.05, 2.05]}}, "B": {"energy, eV": null, "form": "The guest lies 1.47 Å from the nearest site, which is one of Co.", "guest's nearest atoms' distances, Å": {"Co": [1.89, 1.89], "Ti": [2.03, 2.05, 2.05, 2.11]}}, "C": {"energy, eV": null, "form": "The guest lies 1.44 Å from the nearest site, which is one of Co.", "guest's nearest atoms' distances, Å": {"Co": [1.88, 1.89], "Ti": [2.04, 2.05, 2.09, 2.1]}}, "D": {"energy, eV": null, "form": "The guest lies 1.41 Å from the nearest site, which is one of Co.", "guest's nearest atoms' distances, Å": {"Co": [1.89, 1.89], "Ti": [2.03, 2.04, 2.05, 2.11]}}}, "hops": [{"from": "B", "to": "C", "top, eV": null, "note": "No saddle was shown to join these forms. The path is a learned potential's or a straight one, which DFT checked only by single points."}, {"from": "C", "to": "D", "in which": "the guest moves 1.95 Å", "top, eV": 1.38}, {"from": "D", "to": "B", "top, eV": null, "note": "No saddle was shown to join these forms. The path is a learned potential's or a straight one, which DFT checked only by single points."}]}, "notes_on_the_results": {"doubts": ["With spin, both r²SCAN and PBEsol make this crystal ferromagnetic, which may well be an error of theirs. These runs leave that out.", "With the highest saddle the whole cell distorts (its far half by 0.18 Å), so its energy may depend much on the cell's size."]}, "run_times": ["a perfect crystal, relaxed in r²SCAN in VASP, 5 runs (2 atoms): 68 to 251 s each on 32 vCPUs (AMD EPYC).", "a perfect crystal, relaxed in PBEsol in VASP, 4 runs (2 atoms): 37 to 151 s each on 32 vCPUs (AMD EPYC, Intel Xeon).", "a perfect crystal, relaxed in RPBE in VASP, 4 runs (2 atoms): 35 to 172 s each on 32 vCPUs (AMD EPYC, Intel Xeon).", "a perfect crystal, relaxed in r²SCAN+rVV10 in VASP, 4 runs (2 atoms): 68 to 262 s each on 32 vCPUs (AMD EPYC).", "a reference gas, relaxed in r²SCAN in VASP, with its vibrations, 2 runs (2 to 5 atoms): 197 to 443 s each on 16 vCPUs (AMD EPYC).", "a reference gas, relaxed in PBEsol in VASP, with its vibrations, 2 runs (2 to 5 atoms): 195 to 223 s each on 16 vCPUs (AMD EPYC).", "a reference gas, relaxed in RPBE in VASP, with its vibrations, 2 runs (2 to 5 atoms): 90 to 269 s each on 16 vCPUs (AMD EPYC, Intel Xeon).", "a reference gas, relaxed in r²SCAN+rVV10 in VASP, with its vibrations, 2 runs (2 to 5 atoms): 550 to 2,214 s each on 16 vCPUs (AMD EPYC).", "single points in r²SCAN and r²SCAN+rVV10 in VASP, with Bader charges by critic2, and r²SCAN's levels on the fine mesh, 3 runs (108 to 109 atoms): 5,205 to 13,404 s each on 32 vCPUs (AMD EPYC, Intel Xeon).", "a PBEsol single point in VASP, on the coarse mesh, 3 runs (108 to 109 atoms): 1,734 to 1,822 s each on 16 vCPUs (AMD EPYC, Intel Xeon).", "a RPBE single point in VASP, on the coarse mesh, 3 runs (108 to 109 atoms): 1,320 to 1,855 s each on 16 vCPUs (Intel Xeon).", "a search for forms and paths with the learned potential PET-OMat-S 1.0, which only proposes structures (109 atoms): 554 s on 8 vCPUs (AMD EPYC).", "a search for forms and paths with the learned potential PET-MAD-S 1.6, which only proposes structures (109 atoms): 1,422 s on 8 vCPUs (AMD EPYC).", "the choice of the next runs, with any further paths from the learned potential PET-OMat-S 1.0, 7 runs: 3 to 7 s each on 4 vCPUs (AMD EPYC, Intel Xeon).", "a r²SCAN single point in VASP, to screen a proposed structure, 47 runs (109 atoms): 1,266 to 3,275 s each on 16 vCPUs (AMD EPYC, Intel Xeon).", "a r²SCAN relaxation in VASP, with the guest's force constants, 3 runs (109 atoms): 3,828 to 6,763 s each on 32 vCPUs (AMD EPYC).", "a r²SCAN search for a saddle in VASP, with the guest's force constants and a descent to its ends, 3 runs (109 atoms): 8,494 to 22,759 s each on 32 vCPUs (AMD EPYC, Intel Xeon).", "PBEsol single points in VASP, with and without spin, 2 runs (109 atoms): 4,743 to 4,805 s each on 16 vCPUs (Intel Xeon)."]}